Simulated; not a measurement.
{"formula": "Mn3VO8", "space_group": "Cmc2_1", "property": "lattice thermal conductivity", "of": {"temperature_K": 600}, "method": {"name": "the phonons' Boltzmann equation with three-phonon, four-phonon and isotope scattering but none by spins, and wave-like tunnelling between branches, on forces from r²SCAN+U", "program": "The DFT code, phono3py 4.13 and FourPhonon 1.3, with our own scripts for the force constants", "known_error": "Our test against measurement left out runs that failed such a check."}, "notes": ["The crystal is taken as perfectly ordered, and any mixing of its elements on one kind of site, as in a solid solution, would usually lower the conductivity, and greatly if their masses differ widely.", "The forces are those of the antiferromagnetic state that was calculated, at 0 K. Heat that the spins carry is left out, and so is their scattering of phonons. That scattering would lower the lattice's part, above all where the spins are disordered. In our test at 300 K, MnF₂, MnO and MnTe, and NiO and Fe₂O₃ with a U, came out at 0.7 to 1.4 times their measured conductivities, but Cr₂O₃ at 3.4 times.", "An element's sites are numbered in the order in which the structure lists them.", "Wavevectors q are in the reciprocal axes of the conventional cell.", "The remaining notes are on the crystal's structure and ground state.", "In our tests on oxides, the gap in r²SCAN with a U missed measured ones by 0.5 eV on average, and was about as often too wide as too narrow.", "r²SCAN+U can choose the wrong magnetic order, or give one to a crystal that really has none.", "With a U, an order of the d orbitals can distort a crystal far more than it really does."], "caution": "Some of these results are doubtful; see the notes after them.", "structure": {"cell": {"a": 5.672, "b": 9.836, "c": 8.81}, "sites": [["Mn", "4a", 0, 0.1667, 0], ["Mn", "8b", 0.2478, 0.4148, 0.0019], ["V", "4a", 0, 0.3347, 0.7199], ["O", "4a", 0, 0.0015, 0.3967], ["O", "4a", 0, 0.169, 0.6137], ["O", "4a", 0, 0.3316, 0.1114], ["O", "4a", 0, 0.4789, 0.8781], ["O", "8b", 0.2192, 0.26, 0.8765], ["O", "8b", 0.2481, 0.4169, 0.6141]], "relaxed_in": "r²SCAN+U (U = 1.7 eV on Mn and 1 eV on V)", "starting_structure": "a calculated one from the Materials Project"}, "values": {"conductivity_W_per_m_K": null}, "ground_state": {"method": "r²SCAN+U", "program": "dft", "energy_above_hull_meV_per_atom": 75, "magnetic_order": "antiferromagnetic"}, "notes_on_the_results": {"notes": ["The conductivity isn't settled, since the fitted force constants miss the cubic forces by 26.0%, where the limit is 25%. That is a failure of the fit, which in a magnet or a metal can come of the electrons changing their state as the atoms move.", "The solution itself came to 7.77 W/(m K), as a mean over directions. That and the figures below may be far off, and count as no values. The force constants were fitted to the forces in 36 randomly displaced supercells, with Born charges found by perturbation theory with PBEsol+U, on the crystal as relaxed in that, with a U of 3.9 eV on Mn and 2.4 eV on V.", "By direction, the solution came to 8.89 W/(m K) along a, 7.82 along b and 6.61 along c.", "The heat capacity is 3.67 MJ/(m³ K). In displacements as large as classical thermal motion's, the cubic forces are 19% of the harmonic ones. The strongest bonds set that figure, which says little of a loosely held atom. Over all the modes, most of which carry little heat, the phonons' widths are on average 1.9% of their frequencies. Four-phonon collisions make 6% of the scattering of those that carry the heat.", "Half of the heat is carried by phonons below 82 cm⁻¹, and nine tenths below 171, in a spectrum that reaches 708. Half is carried by free paths of over 39 nm, in modes that hold 0.55% of the heat capacity. Half is carried by phonons that are faster than 4.0 km/s, and half by those that live longer than 8.0 ps. These medians follow whichever modes still carry the heat, so more scattering can raise them.", "By frequency, in steps of 50 cm⁻¹ from zero, the shares of the heat are 16, 48, 21, 6, 2 and 1%, with 4% above 300. By branch, counted from the lowest at each wavevector, the first 6 carry 25, 26, 22, 7, 8 and 2%, and the other 66 together 9%.", "These are the 8 modes with the largest shares of the heat on this mesh of 210 wavevectors, each with its number of equivalent wavevectors, its frequency, speed and lifetime, and their joint share: branch 3 at q = (1/7, 0, 0), ×2, 67 cm⁻¹, 7.8 km/s, 22 ps, 4.9%; branch 3 at q = (0, 0, 1/5), ×2, 53 cm⁻¹, 6.9 km/s, 31 ps, 4.7%; branch 1 at q = (1/7, 0, 1/5), ×4, 47 cm⁻¹, 4.1 km/s, 34 ps, 3.6%; branch 3 at q = (0, 1/3, 0), ×2, 88 cm⁻¹, 7.4 km/s, 10 ps, 3.0%; branch 2 at q = (1/7, 1/3, 1/5), ×8, 71 cm⁻¹, 4.4 km/s, 11 ps, 2.9%; branch 3 at q = (0, 1/3, 1/5), ×4, 100 cm⁻¹, 7.0 km/s, 6.9 ps, 2.7%; branch 2 at q = (1/7, 1/3, 0), ×4, 65 cm⁻¹, 4.5 km/s, 16 ps, 2.6%; branch 1 at q = (0, 1/3, 1/5), ×4, 54 cm⁻¹, 3.8 km/s, 22 ps, 2.6%. The modes nearest Γ also stand for the longer waves that the mesh misses, so their shares, and those of the lowest frequencies, depend on the mesh.", "It would be 6% higher without four-phonon scattering, the same with one isotope of each element, and the same by relaxation times, which treat every collision as resisting the flow. Tunnelling between modes gives 8% of it, or 0.63 W/(m K), which is left out of the shares of the heat above. Our own correction for the longest sound waves, which phono3py's mesh samples poorly, gives 17% of the conductivity. In grains of 100 nm, whose walls scatter every phonon, it is 5.36 W/(m K), or 69% as much. That includes 0.63 W/(m K) of tunnelling, which was calculated again with the walls' scattering added to the modes' widths. Of the heat in those grains, tunnelling aside, half is carried below 99 cm⁻¹ and nine tenths below 219, and the lowest three branches carry 64%. With tunnelling, the conductivity within such a grain is 6.19 W/(m K) along a, 5.63 along b and 4.25 along c. Tunnelling isn't calculated again for the mean values without four-phonon scattering and with one isotope of each element, but is held at 0.63 W/(m K).", "By the fitted force constants, the lowest optical mode at Γ is 95 cm⁻¹, moving the atoms mostly along a, with 56% of its kinetic energy on Mn (35% on Mn2 and 21% on Mn1), 23% on O and 21% on V; and the lowest mode of the waves that double the cell, at q = (0, 0, 1/2), is 60 cm⁻¹, moving the atoms mostly along a, with 50% of its kinetic energy on Mn (33% on Mn2 and 17% on Mn1), 33% on O and 17% on V. A mode can be low because its atoms are heavy, so these shares needn't show which atom is held most loosely.", "A separate calculation of its harmonic spectrum, by frozen waves, found no imaginary mode at its own wavevectors.", "The remaining notes are on the crystal's structure and ground state.", "The crystal's structure is within 0.1 Å of space group P6_3mc.", "The crystal's relaxation began in space group P6_3mc with 24 atoms in the primitive cell, and didn't keep that symmetry.", "Learned potentials relaxed some other structures of this formula and put them higher, and DFT didn't calculate them, so one may still be lower."]}, "run_times": {"this_property": ["Drawing of randomly displaced supercells: 4 s on 4 vCPUs (AMD EPYC).", "r²SCAN+U single point, 39 runs (spin-polarised): from 3.4 min (144 atoms, 2×2×2 k-mesh) to 36 min (240 atoms, 9 k-points) on 16 vCPUs, summing to 7.6 h.", "r²SCAN+U single point (240 atoms, 9 k-points, spin-polarised): 20 min on 32 vCPUs (Intel Xeon).", "PBEsol+U single point, 2 runs (48 atoms, 24 k-points, spin-polarised): 46 to 50 s each on 4 vCPUs (Intel Xeon).", "PBEsol+U single point, 2 runs (48 atoms, spin-polarised): 25 s (96 k-points) and 68 s (90 k-points) on 16 vCPUs (Intel Xeon).", "PBEsol+U search for the lowest filling of the orbitals (48 atoms, 8 k-points, spin-polarised, light settings): 1.9 min on 16 vCPUs (Intel Xeon).", "PBEsol+U relaxation (48 atoms, 54 k-points, spin-polarised, 6 steps): 55 s on 16 vCPUs (Intel Xeon).", "PBEsol+U single point with band energies, 2 runs (48 atoms, 90 k-points, spin-polarised): 81 s (bands at 23 k-points) and 1.9 min (bands at 69 k-points) on 16 vCPUs (Intel Xeon).", "PBEsol+U DFPT permittivity and Born charges with their ground state (48 atoms, 90 k-points, further k-points of its own for the field's response, spin-polarised): 5.4 min on 16 vCPUs (Intel Xeon).", "phono3py and FourPhonon, phonon Boltzmann transport with three-phonon scattering and randomly sampled four-phonon processes, after a fit of force constants to given forces (24 atoms, 210 three-phonon q-points): 8.2 min on 16 vCPUs (Intel Xeon).", "Together these used 139 vCPU-hours."]}}